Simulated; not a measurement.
{"formula": "Mg2OsH6", "space_group": "Fm-3m", "property": "electronic permittivity and Born charges", "method": {"name": "HSE06 perturbation theory, with the ions held, on the structure from r²SCAN", "program": "dft", "known_error": "In our tests of HSE06 on 19 crystals without moments, the electronic permittivity was typically 2% from the measured one, and at worst 35% too low."}, "notes": ["The indices and the reflectance, at normal incidence, hold well below the gap and above the vibrations, and the polarisability is by Clausius and Mossotti's relation.", "Tensors have x along a and y in the plane of a and b, and a Born tensor is that of the atom at its site's listed position, with a row for each direction of the field.", "The values leave out spin–orbit coupling.", "The remaining notes are on the crystal's structure and ground state.", "The gap in r²SCAN is typically 20 to 30% too narrow, by our tests.", "With spin–orbit coupling a gap in r²SCAN is usually too narrow, so it needn't be nearer the real one than the gap without."], "caution": "Some of these results are doubtful; see the notes after them.", "structure": {"cell": {"a": 6.644}, "sites": [["Mg", "8c", 0.25, 0.25, 0.25], ["Os", "4a", 0, 0, 0], ["H", "24e", 0.2534, 0, 0]], "relaxed_in": "r²SCAN", "starting_structure": "a calculated one from the Materials Project"}, "values": {"electronic_permittivity": 4.66, "refractive_index": 2.16, "principal_refractive_indices": [2.158, 2.158, 2.158], "birefringence": 0.0, "reflectance_below_the_gap": 0.134, "electronic_polarisability_Å3_per_formula_unit": 9.61, "electronic_permittivity_tensor": [[4.66, 0, 0], [0, 4.66, 0], [0, 0, 4.66]], "born_charges_e": [{"site": "Mg", "mean": 2.17}, {"site": "Os", "mean": -3.66}, {"site": "H", "mean": -0.11, "tensor": [[-0.71, 0, 0], [0, 0.19, 0], [0, 0, 0.19]]}]}, "ground_state": {"method": "r²SCAN", "program": "dft", "energy_above_hull_meV_per_atom": 0, "magnetic_order": "none"}, "notes_on_the_results": {"notes": ["The structure's stability wasn't tested in HSE06. In r²SCAN a vibration at Γ is imaginary, at 116i cm⁻¹."]}, "run_times": {"this_property": ["HSE06 single point (9 atoms, 3×3×3 k-mesh): 4 s on 16 vCPUs (AMD EPYC).", "HSE06 DFPT permittivity and Born charges with their ground state (9 atoms, 3×3×3 k-mesh, further k-points of its own for the field's response): 14 s on 16 vCPUs (AMD EPYC).", "Together these used 4.8 vCPU-minutes."]}}